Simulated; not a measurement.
{"formula": "Mg2ZnN2", "space_group": "I4/mmm", "property": "point defect", "of": {"defect": "Mg on Zn's site"}, "method": {"name": "DD-RSH-CAM supercell at one k-point, with the atoms held where r²SCAN left them after a search in PBEsol, and corrected for its size", "program": "VASP 6.6.1, with our DFT code for the band gap and the permittivities, and pydefect 0.10.1 for the correction"}, "notes": ["Charges from +2 to −2 were calculated, in a supercell of 65 atoms whose images lie 10.0 Å apart. There, at one mean-value k-point, away from Γ, VASP relaxed 14 defect structures with PBEsol, and then, with r²SCAN, the best at each charge that the defect held. A relaxation stops, often at its first step in the second functional, once it is predicted to gain under 4 meV more in the first or 8 meV in the second, and that gain is counted. One that runs out of steps may have up to 50 meV left. The size correction (after Kumagai and Oba) uses a static permittivity of 11.7 to 12.7 by axis.", "An electron that might trap itself beside it wasn't sought. This Mg has no valence electron left to give once the defect's charge is 0, so at +2 the further holes are on the host's atoms. Only the nearest neighbours are listed, so longer bonds may be left out."], "values": {"host_band_gap_eV": 1.78, "stable_charges": [2, 0], "transition_levels": [{"charges": "+2/0", "above_valence_band_eV": 0.88, "below_conduction_band_eV": 0.9}]}, "structure": {"cell": {"a": 3.128, "c": 12.132}, "sites": [["Mg", "4e", 0, 0, 0.3277], ["Zn", "2a", 0, 0, 0], ["N", "4e", 0, 0, 0.1504]], "relaxed_in": "r²SCAN", "starting_structure": "a calculated one, made by putting other elements into a structure from the Materials Project or the Crystallography Open Database and relaxing it with the learned potential PET-OMat"}, "ground_state": {"method": "r²SCAN", "program": "our DFT code", "energy_above_hull_meV_per_atom": 62, "magnetic_order": "none"}, "notes_on_the_results": {"notes": ["VASP then ran DD-RSH-CAM on two of the defect's structures and on the perfect cell, with the atoms held. Those are the states that were stable in r²SCAN or might become so, and the hybrid hasn't tested any other charge. The valence-band top is the perfect cell's highest level, moved by r²SCAN's step from its k-point to the true top, and the gap of 1.8 eV is DD-RSH-CAM's by our DFT code. DD-RSH-CAM's share of exact exchange falls from 100% at short range to 16% at long range, which is the inverse of the crystal's electronic permittivity, and is half way between at 0.4 Å.", "As the Fermi level rises through the gap, the defect's charge goes from +2 to 0. (+2/0) lies 0.88 eV above the valence-band top and 0.90 eV below the conduction-band bottom. It takes more than one electron at once (negative U), and there the charge +1 lies 0.75 eV higher by a hydrogen-like estimate. No negative state was found to be stable in the gap.", "Counting from the valence-band top, the study from r²SCAN's energies, in HSE06's gap of 1.3 eV, has (+2/0) at 0.35 eV. That puts (+2/0) 0.98 eV below HSE06's conduction-band bottom.", "At a charge of 0, it has 2 N at 1.91 Å, where Zn had 2 N at 1.82 Å. At a charge of +2, it has 3 N at 1.97 to 2.06 Å, where Zn had 2 N at 1.82 Å, and 2 N atoms have moved 1.5 to 1.7 Å off their sites, and two N have formed a bond of 1.56 Å.", "The remaining notes are on the crystal's structure and ground state.", "The crystal lies 62 meV per atom above another structure of this formula, one from our own calculations in space group I4/mmm too but with its atoms arranged differently.", "At its size, the gap in r²SCAN is typically 20 to 40% too narrow, by our tests, and can be under half the real one."], "on_the_method": {"known_error": "This sort of defect wasn't checked systematically, but donors' levels deeper than 0.1 eV were 0.4 eV from measured ones on average, and anion vacancies' 0.2 eV."}}, "run_times": {"this_property": ["Our DFT code, r²SCAN DFPT permittivity and Born charges with their ground state (5 atoms, 400 k-points, further k-points of its own for the field's response): 21 s on 4 vCPUs (AMD EPYC).", "Our DFT code, RPA@r²SCAN dielectric matrix at one q-point with its ground state (5 atoms, 9 k-points, 533 empty bands, 150 eV screening cutoff): 6 s on 4 vCPUs (Intel Xeon).", "Our DFT code, DD-RSH-CAM single point (5 atoms, 243 k-points): 16 s on 16 vCPUs (Intel Xeon).", "Our DFT code, DD-RSH-CAM's screened stand-in single point with band energies (5 atoms, 243 k-points, bands at 2 k-points): 18 s on 16 vCPUs (Intel Xeon).", "Our DFT code, r²SCAN single point (5 atoms, 144 k-points): 3 s on 4 vCPUs (Intel Xeon Platinum 8488C).", "Our DFT code, HSE06 single point with band energies (5 atoms, 243 k-points, bands at 2 k-points): 17 s on 16 vCPUs (Intel Xeon).", "Our DFT code, r²SCAN single point with band energies (5 atoms, 486 k-points, bands at 4 k-points): 3 s on 4 vCPUs (Intel Xeon 6975P-C).", "Our DFT code, r²SCAN DFPT Γ-point phonons, permittivity and Born charges with their ground state (5 atoms, 400 k-points, further k-points of its own for the field's response): 14 s on 16 vCPUs (AMD EPYC).", "pydefect, finite-size charge corrections, 13 runs: 2 to 4 s each on 4 vCPUs, summing to 32 s.", "Its runs, timed or not, include those on the perfect crystal, and the semilocal search for the defect's structures."]}}